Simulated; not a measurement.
{"material": "amorphous Si₇₄Zn₂₆ oxide", "family": "silicate glasses and oxynitrides", "design": {"base": "Si", "second": "Zn", "second_percent": 26, "third": null, "third_percent": 0, "fourth": null, "fourth_percent": 0, "nitrogen": 0}, "nominal_atomic_percent": {"O": 63.5, "Si": 27.01, "Zn": 9.49}, "method": "One cell of this glass, which learned potentials quenched from the melt and DFT then relaxed. One cell's values scatter about the glass's. Springs kept the hot anions from pairing. So fast a quench leaves more disorder than a real glass has, and the composition may really crystallise or unmix. VASP then calculated the cells in r²SCAN+rVV10 at one k-point, without spin. A cell counts as relaxed if no force is over 0.15 eV/Å. A learned potential proposes how the ions follow a strain or a field, and directions in which it slides are pinned. That can leave one cell's modulus a fifth too high. The moduli are Voigt's averages, an upper bound. Neighbours are counted within 1.32 times the cation's usual distance to its three nearest anions, and their means are over the cations. The mean bond length averages each kind of bond's median. The formation energy is from the elements' crystals and molecules, whose runs had their own cutoff and k-meshes, with no correction. The electrons' responses are plain r²SCAN's. The spectrum is of independent electrons on a finer mesh, with the empty bands raised by HSE06's shift. Tauc's line is fitted where α is 30,000 to 200,000 per cm, and no gap is given where it ends well below the cells' lowest transitions. The index is at 633 nm, from ε∞ in a finite field, with that spectrum's dispersion.", "check_against_measurements": {"summary": "Against measurements on dense films and bulk glasses of oxides and oxynitrides, this method's mean error, and its root-mean-square error in a change, were: density 1% low and 5% (45 cases); Young's modulus 18% low and 21% (29 cases); index 1% high and 3% (34 cases); dielectric constant κ 3% low and 37% (76 cases); Tauc gap 13% low and 23% (31 cases, and 1 with no value). Over amorphous materials of all sorts, they were 1% high and 2% for 50 bond lengths, and 1% high and 13% for 53 coordination numbers. No formation energy or thermal conductivity was compared.", "properties": {"density": {"bar": "met", "least_change_taken_as_resolved": "12%"}, "Young's modulus": {"bar": "missed, with an error in a change of 21% (23% among films), against a bar of 11% and 64% for predicting no change", "least_change_taken_as_resolved": "26%"}, "refractive index": {"bar": "missed, with an error in a change of 4.1% among films, against a bar of 3.5% and 19% for predicting no change", "least_change_taken_as_resolved": "7%"}, "dielectric constant κ": {"bar": "missed, with an error in a change of 37% (45% among films), against a bar of 15% and 90% for predicting no change", "least_change_taken_as_resolved": "57%"}, "Tauc gap": {"bar": "missed, with an error in a change of 23%, against a bar of 9% and 39% for predicting no change", "least_change_taken_as_resolved": "26%"}, "mean bond length": {"bar": "missed, with an error in a change of 2.7% among films, against a bar of 2% and 22% for predicting no change", "least_change_taken_as_resolved": "4%"}, "mean coordination number": {"bar": "missed, with an error in a change of 13% (15% among films), against a bar of 10% and 69% for predicting no change", "least_change_taken_as_resolved": "17%"}}}, "atoms_in_the_cell": {"O": 64, "Si": 27, "Zn": 10}, "density_g_per_cm3": 2.917, "youngs_modulus_gpa": 62.471, "mean_coordination": 3.919, "mean_bond_length_angstrom": 1.713, "formation_energy_ev_per_atom": -2.669, "static_dielectric_constant": 5.385, "refractive_index": 1.568, "tauc_gap_ev": 4.828, "bulk_modulus_gpa": 27.77, "shear_modulus_gpa": 27.763, "electronic_dielectric_constant": 2.424, "hse06_gap_between_levels_at_gamma_ev": 5.054, "failures": [], "structure_from_the_learned_potential": {"cubic_cell_side_angstrom": 11.221, "positions_angstrom": {"O": [[4.865, 2.38, 1.34], [7.609, 4.797, 9.035], [5.003, 4.881, 9.15], [7.383, 2.249, 0.599], [9.425, 2.348, 2.28], [0.364, 10.907, 10.772], [8.544, 4.534, 1.058], [3.011, 3.197, 8.534], [10.157, 0.047, 3.243], [0.415, 1.444, 1.469], [5.082, 3.892, 3.468], [6.701, 1.865, 4.906], [7.815, 10.621, 10.144], [1.698, 1.187, 6.36], [4.598, 7.739, 5.978], [5.372, 9.831, 9.254], [5.902, 10.591, 4.813], [0.53, 5.524, 7.471], [7.402, 3.303, 6.896], [1.487, 10.34, 1.812], [0.449, 1.866, 9.283], [10.022, 11.124, 8.675], [0.238, 4.393, 9.846], [6.425, 6.732, 10.295], [5.684, 0.291, 0.05], [4.782, 8.793, 3.182], [0.313, 4.39, 3.073], [0.528, 8.251, 0.552], [3.319, 8.954, 0.668], [9.748, 2.667, 10.881], [10.813, 5.693, 5.032], [3.393, 10.341, 6.57], [4.348, 1.367, 3.732], [9.804, 6.269, 2.622], [7.464, 6.851, 1.505], [4.77, 2.862, 6.427], [10.498, 7.717, 6.529], [2.276, 3.826, 5.024], [2.62, 3.084, 2.604], [1.556, 10.866, 8.465], [9.103, 5.463, 7.029], [8.384, 9.305, 2.915], [4.914, 6.971, 1.298], [6.352, 6.658, 7.646], [1.675, 7.737, 5.3], [9.663, 6.684, 0.049], [2.608, 0.968, 0.085], [7.134, 7.878, 5.372], [2.477, 5.657, 9.285], [8.807, 4.324, 4.051], [6.55, 0.685, 2.537], [5.939, 5.523, 5.265], [6.285, 0.837, 7.29], [0.716, 9.976, 6.199], [9.769, 8.881, 9.94], [6.344, 8.985, 0.373], [2.41, 7.786, 2.49], [3.552, 5.248, 6.952], [0.302, 7.061, 9.506], [10.723, 8.862, 4.149], [0.442, 2.075, 3.946], [8.13, 9.502, 7.834], [9.622, 3.236, 8.309], [8.912, 10.232, 5.358]], "Si": [[1.425, 3.367, 3.711], [6.27, 10.211, 10.507], [6.289, 7.384, 0.529], [8.791, 2.947, 0.928], [9.495, 9.936, 3.854], [6.332, 5.796, 9.01], [0.363, 8.586, 5.481], [5.852, 0.78, 3.993], [8.885, 6.093, 1.32], [1.803, 8.824, 1.341], [3.957, 8.106, 1.952], [10.585, 3.055, 9.59], [1.296, 0.329, 0.738], [6.241, 2.247, 6.453], [8.423, 4.178, 7.788], [3.553, 4.735, 8.479], [6.132, 1.388, 1.115], [10.701, 1.47, 2.783], [8.917, 10.004, 9.148], [10.167, 5.083, 3.678], [10.534, 6.042, 6.539], [0.881, 5.651, 9.061], [10.67, 7.778, 10.671], [0.268, 0.215, 9.263], [6.013, 6.924, 6.063], [4.187, 2.722, 2.772], [1.858, 10.926, 6.839]], "Zn": [[2.619, 2.103, 9.94], [2.898, 6.8, 6.201], [4.845, 10.702, 7.764], [4.231, 9.399, 5.013], [4.286, 4.411, 5.214], [6.96, 4.361, 4.039], [7.497, 10.86, 6.407], [2.78, 2.633, 6.538], [6.72, 8.942, 3.605], [8.681, 8.462, 6.32]]}}, "structure_relaxed_by_dft": {"cubic_cell_side_angstrom": 11.151, "positions_angstrom": {"O": [[4.845, 2.406, 1.26], [7.672, 4.751, 8.988], [5.069, 4.812, 9.101], [7.354, 2.17, 0.521], [9.356, 2.354, 2.268], [0.424, 10.733, 10.736], [8.341, 4.501, 1.145], [3.045, 3.163, 8.556], [10.102, 0.05, 3.203], [0.407, 1.426, 1.423], [5.103, 3.89, 3.396], [6.669, 1.836, 4.842], [7.696, 10.488, 10.105], [1.602, 1.305, 6.455], [4.574, 7.713, 6.008], [5.271, 9.721, 9.13], [5.822, 10.509, 4.753], [0.65, 5.599, 7.437], [7.4, 3.286, 6.828], [1.46, 10.244, 1.904], [0.492, 1.803, 9.322], [9.926, 11.06, 8.707], [0.325, 4.356, 9.753], [6.457, 6.683, 10.245], [5.56, 0.293, 11.123], [4.706, 8.678, 3.135], [0.317, 4.396, 2.999], [0.352, 8.177, 0.702], [3.165, 8.804, 0.654], [9.697, 2.769, 10.819], [10.851, 5.695, 4.99], [3.319, 10.37, 6.438], [4.302, 1.393, 3.666], [9.694, 6.255, 2.63], [7.348, 6.854, 1.561], [4.759, 2.86, 6.362], [10.495, 7.719, 6.471], [2.29, 3.849, 4.954], [2.62, 3.129, 2.521], [1.497, 10.705, 8.379], [9.146, 5.433, 6.989], [8.307, 9.253, 2.838], [4.795, 6.831, 1.253], [6.398, 6.603, 7.598], [1.78, 7.844, 5.306], [9.517, 6.562, 0.037], [2.646, 0.895, 0.153], [7.1, 7.841, 5.316], [2.558, 5.656, 9.291], [8.796, 4.307, 4.11], [6.466, 0.652, 2.464], [5.902, 5.507, 5.22], [6.253, 0.823, 7.23], [0.645, 10.05, 6.032], [9.656, 8.768, 9.87], [6.14, 8.917, 0.384], [2.329, 7.656, 2.529], [3.545, 5.195, 6.941], [0.351, 7.026, 9.553], [10.675, 8.776, 4.048], [0.47, 2.086, 3.896], [8.067, 9.443, 7.762], [9.656, 3.17, 8.209], [8.868, 10.147, 5.287]], "Si": [[1.438, 3.387, 3.641], [6.132, 10.109, 10.409], [6.18, 7.314, 0.537], [8.703, 2.943, 0.919], [9.437, 9.857, 3.776], [6.385, 5.74, 8.962], [0.391, 8.6, 5.395], [5.792, 0.766, 3.931], [8.744, 6.056, 1.352], [1.685, 8.71, 1.417], [3.857, 7.974, 1.928], [10.58, 3.031, 9.529], [1.314, 0.272, 0.781], [6.227, 2.234, 6.394], [8.454, 4.132, 7.717], [3.599, 4.694, 8.476], [6.069, 1.361, 1.039], [10.637, 1.475, 2.75], [8.817, 9.919, 9.106], [10.129, 5.079, 3.668], [10.559, 6.047, 6.498], [0.965, 5.653, 9.046], [10.534, 7.69, 10.659], [0.275, 0.157, 9.246], [5.988, 6.898, 6.036], [4.181, 2.746, 2.698], [1.789, 10.929, 6.765]], "Zn": [[2.654, 2.072, 9.963], [2.861, 6.769, 6.263], [4.773, 10.641, 7.649], [4.103, 9.295, 4.946], [4.265, 4.415, 5.135], [6.949, 4.351, 4.014], [7.443, 10.774, 6.323], [2.787, 2.675, 6.513], [6.647, 8.868, 3.559], [8.651, 8.396, 6.27]]}}, "run_times": ["melt and quench on the learned potential PET-MAD-S 1.6 (with VASP's single points, to correct its pressure), 6 runs (99 to 101 atoms): 4,960 to 6,015 s each on 4 vCPUs (AMD EPYC).", "r²SCAN+rVV10 relaxation in VASP, 6 runs (99 to 101 atoms): 447 to 1,462 s each on 16 vCPUs (AMD EPYC, Intel Xeon).", "r²SCAN response to a field in VASP, 4 runs (99 to 101 atoms): 1,060 to 5,368 s each on 16 vCPUs (AMD EPYC).", "r²SCAN response to a field in VASP (again, by damped steps, as the Born charges had missed their sum rule), 2 runs (99 to 101 atoms): 1,561 to 2,562 s each on 16 vCPUs (AMD EPYC).", "r²SCAN+rVV10 force constants in VASP, 4 runs (99 to 101 atoms): 741 to 1,392 s each on 16 vCPUs (AMD EPYC).", "r²SCAN+rVV10 elastic constants in VASP, 6 runs (99 to 101 atoms): 1,453 to 2,262 s each on 16 vCPUs (AMD EPYC, Intel Xeon).", "HSE06 levels in VASP, 4 runs (99 to 101 atoms): 126 to 217 s each on 16 vCPUs (AMD EPYC, Intel Xeon).", "r²SCAN optical spectrum in VASP, 4 runs (99 to 101 atoms): 354 to 924 s each on 16 vCPUs (AMD EPYC, Intel Xeon)."]}